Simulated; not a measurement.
{"formula": "Tl3(SO4)F", "space_group": "P-43m", "property": "orbital make-up of the electronic states", "method": {"name": "r²SCAN, with Löwdin's projections of the states", "program": "our DFT code", "known_error": "In our tests on 61 crystals, our DFT code and VASP agreed within 0.05 eV on a centre and 1 point on a share nine times in ten, but another choice of orbitals often changes a share by 10 to 60% of itself, and typically moves a centre by 0.1 eV, or by 0.3 for an early metal's d and 0.7 for a metal's p."}, "notes": ["Our DFT code projects the states on free atoms' orbitals, made orthogonal by Löwdin's method, and our own script averages over energy, so counts and shares are approximate.", "A shell's centre is the mean energy of the middle 80% of its filled states, over all its element's atoms, and its marks are the means around their 10% and 90% points. Its count includes its share of the bonds, so a formally empty shell has one too.", "What a shell has below the lowest energy that is counted, as in the 2s bands of N, O and F, is left out, so its count can be short.", "Energies are from the valence-band top, and states are counted down to −12 eV, or −17 for Tl 6s. A shell may have gaps between its marks, so its centre is a mean and needn't be a level. Weight in a distant band can pull a mark far out, and the centre too.", "The shares of the highest filled and the lowest empty state are means over any states that are degenerate with them. Those within 0.3 eV can differ, since a flatter band nearby can outweigh that state.", "The rest of the states lies in shells that aren't named, such as most elements' outer s, or in no orbital, as between the atoms.", "These states are calculated without spin–orbit coupling, which would split Tl 6p.", "The remaining notes are on the crystal's structure and ground state.", "The gap in r²SCAN is typically 20 to 30% too narrow, by our tests.", "With spin–orbit coupling a gap in r²SCAN is usually too narrow, so it needn't be nearer the real one than the gap without."], "structure": {"cell": {"a": 5.583}, "sites": [["Tl", "3c", 0, 0.5, 0.5], ["S", "1a", 0, 0, 0], ["O", "4e", 0.1538, 0.1538, 0.1538], ["F", "1b", 0.5, 0.5, 0.5]], "relaxed_in": "r²SCAN", "starting_structure": "a calculated one, made by putting other elements into a structure from the Materials Project or the Crystallography Open Database and relaxing it with the learned potential PET-OMat"}, "values": {"filled_shells": {"Tl 6s": {"electrons_per_atom": 1.8, "centre_eV": -2.94, "lower_mark_eV": -5.2, "upper_mark_eV": -0.5}, "Tl 6p": {"electrons_per_atom": 0.5, "centre_eV": -3.77, "lower_mark_eV": -7.7, "upper_mark_eV": -1.1}, "S 3p": {"electrons_per_atom": 1.2, "centre_eV": -6.47, "lower_mark_eV": -6.8, "upper_mark_eV": -4.2}, "O 2p": {"electrons_per_atom": 4.9, "centre_eV": -3.28, "lower_mark_eV": -7.1, "upper_mark_eV": -0.7}, "F 2p": {"electrons_per_atom": 5.6, "centre_eV": -2.59, "lower_mark_eV": -4.0, "upper_mark_eV": -1.1}}, "shares_within_0.3_eV_of_the_valence_band_top_percent": {"O 2p": 64, "Tl 6s": 26, "F 2p": 7, "Tl 6p": 2, "the rest": 1}, "shares_within_0.3_eV_of_the_conduction_band_bottom_percent": {"Tl 6p": 82, "Tl 6s": 2, "F 2p": 1, "O 2p": 1, "the rest": 14}, "shares_of_the_highest_filled_state_percent": {"O 2p": 72, "Tl 6s": 27, "the rest": 1}, "shares_of_the_lowest_empty_state_percent": {"Tl 6p": 85, "the rest": 15}}, "ground_state": {"method": "r²SCAN", "program": "our DFT code", "energy_above_hull_meV_per_atom": 34, "magnetic_order": "none"}, "run_times": {"this_property": ["Our DFT code, r²SCAN single point with density of states (9 atoms, 5×5×5 k-mesh, 10×10×10 k-mesh for the density of states): 14 s on 16 vCPUs (Intel Xeon)."]}}